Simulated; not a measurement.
{"reaction": "[VO₂Cl(OH)]⁻ + Cl⁻ + H⁺ ⇌ [VO₂Cl₂]⁻ + H₂O", "what": "Exchange of hydroxide, oxide or water for Cl⁻, and a proton, to give V(V) with 2 × chloride, at a net charge of −1", "ligand": {"name": "chloride", "as_a_neutral_molecule": "HCl", "SMILES_without_its_movable_protons,_and_with_its_donors_numbered": "[Cl-:1]"}, "about": "An equilibrium in water at 25 °C and infinite dilution, of the sort that decides what wet etches, cleans and polishes dissolve and keep in solution. A complex here has one central atom, and is given in its lowest form found, with whatever number of bound waters that has. Ions and ligands are crossed to fill series, so many of these species would really precipitate, polymerise or react further, or form too slowly to be seen, and none of that is considered.", "series": ["Exchange of hydroxide, oxide or water for Cl⁻, and a proton, to give M(V) with 2 × chloride, at a net charge of −1", "Exchange of hydroxide, oxide or water for L, with a charge of −1, and a proton, to give V(V) with 2 × L, at a net charge of −1", "Exchange of hydroxide, oxide or water for Cl⁻, and a proton, to give V(V) with n × chloride, at a net charge of −1", "Exchange of hydroxide, oxide or water for Cl⁻, and a proton, to give V(V) with 2 × chloride, at a net charge of q"], "method": {"solvent": "There are two models of the water, both inside a continuum. The fuller one gives each solute 12 explicit outer waters, beyond any that are bound to its centre. The other has no outer waters. The continuum has no hydrogen bonds, and hydrates small or highly charged ions too weakly, so without outer waters a reaction that neutralises charge is often too favourable by many powers of ten.", "structures": "The learned potential OrbMol-v2, with a cheap continuum and corrections from DFT, searched the number of bound waters, the donors, the protons' places, the shape and the conformation. The lowest forms were then relaxed in B3LYP-D4 by PySCF, in C-PCM water with SMD's radii, with def2-SVP on H to F, def2-TZVP on heavier atoms (less the main groups' f functions), and diffuse functions on N, chalcogens and halogens. They were ranked by their free energy in ωB97M-V, the main method, less 8 kJ/mol for each bound water, which is our estimate of its gain from outer waters. The lowest was given outer waters, as were any close second and any likely form with one or two more bound waters, which may last only among outer ones. The lowest of those was then taken, by that method and the potential's vibrations, or by DFT's own where those were in doubt. It's used in every method. The model with no outer waters uses the form from which that cluster was begun, which needn't be its own lowest. Except under its clusters, a species is described below as it is with no outer waters.", "outer_waters": "The learned potential searched about 250 arrangements of the outer waters on that form, and B3LYP-D4 relaxed the whole of the likeliest cluster in which the solute keeps its protons and ligands. Its vibrations are from one-sided differences of DFT's forces, less the potential's estimate of their anharmonic error. A solute X has the chemical potential of X(H₂O)₁₂, less that of (H₂O)₁₂ at a twelfth of the liquid's concentration. One minimum so stands for the liquid's many arrangements. Bound waters may come off as it relaxes, which leaves more than 12 outer ones, and those further ones are subtracted at water's own chemical potential. The solute's conformation isn't searched again among the waters, so it may keep an inner hydrogen bond that they would really open. A free ligand, or an ion with only water's ligands, usually has the mean of two or three independent searches. Any CCSD(T) value with outer waters is ωB97M-V's, plus what CCSD(T) changes in the reaction without them, in which each proton is for this counted as H₃O⁺ less H₂O. There is none if a species has another form among the waters.", "free_energies": "All methods share the terms for nuclear motion: a rigid rotor with B3LYP-D4's unscaled harmonic vibrations, from differences of its forces, with Grimme's free-rotor entropy for modes under about 100 cm⁻¹. Small imaginary wavenumbers, which waters' nearly free turns often give, count as real. The terms include the spin's multiplicity and the symmetry number, which for a complex and its clusters is that of its donors on the nearest ideal polyhedron, halved if it's chiral and its ligand isn't. A linear complex has the whole molecule's, if that is larger. Other forms, conformers and orbital degeneracy aren't counted. Solutes are at 1 mol/L, and water is the pure liquid.", "stand_ins": "So it searched again, with a closed-shell element standing in for the centre, for the forms and outer waters of [VO₂Cl(OH)]⁻, and for the forms and outer waters of [VO₂Cl₂]⁻. DFT relaxed both results with the real element, and the second was taken if it was clearly lower or a new form.", "energies": "Final energies are single points by PySCF, in the def2-TZVPD basis with density fitting, in SMD's continuum of water at 25 °C, with SMD18's radii for Br and I and at least 2 Å for each metal. Elements past Kr have def2's scalar-relativistic core potentials, and there is no other relativity, no spin–orbit coupling and no counterpoise correction. The second continuum is C-PCM, with 1.2 times the van der Waals radii (1.32 Å for H, and at least 2.4 Å for metals) and no surface tensions. The values in a vacuum are on the same structures. There most ions with two or more negative charges don't bind their last electrons, which only the basis holds in. CCSD(T) is a composite estimate of its basis limit in a vacuum, with ωB97M-V's solvation energy added: Hartree–Fock in quadruple zeta, MP2's correlation extrapolated from triple and quadruple zeta (both by PySCF), and Psi4's DLPNO-CCSD(T) less its local MP2 in triple zeta, with its normal cut-offs, but for a tight one on pairs and looser ones on triples. The bases are jun-cc-pV(n+d)Z for H, B to F and Al to Cl, cc-pwCVnZ for the d block, and aug-cc-pwCVnZ less its highest diffuse shell for the heavier p block, with core potentials from Cu on. The d block's outer cores and the heavier p block's d shells are correlated, and other cores are frozen. On 14 small reactions of ours, the local approximation was 0.014 eV (0.6% of their mean size) from canonical CCSD(T) on average, and at most 0.04 eV (3%), and bound every complex a little too weakly. The local approximation can err more for a metal's oxo ions than for other species. On seven such reactions it was within 0.04 eV of canonical CCSD(T) for four, and off by 1.0, 2.2 and 2.3 powers of ten for the rest, the last being for HMnO₄'s pKa with no outer waters, which it puts at −2.0 against the canonical −4.3 (about 50% off).", "water": "With outer waters, a water molecule's chemical potential is the step from (H₂O)₁₂ to (H₂O)₁₃, by the means of about 16 searches of each. Without them, it's that of one molecule in the continuum, at 55.34 mol/L.", "protons": "With outer waters, the proton's chemical potential is calculated, as the step from (H₂O)₁₂ to H⁺(H₂O)₁₂. Without them it isn't calculated: its hydration free energy is −1112.5 kJ/mol, which Tissandier and colleagues derived from measurements (as given by Kelly, Cramer and Truhlar, J. Phys. Chem. B 111, 408).", "properties": "Charges, spins and Wiberg's bond orders are of ωB97M-V's orbitals in SMD, in intrinsic atomic orbitals that are built on the free atoms' Hartree–Fock orbitals. The frontier levels are that calculation's too, where the lowest empty one is often a diffuse state, and the dipole is about the centre of mass.", "tests": "Of 464 species that were searched again with twice the starts, 13 came out over 14 kJ/mol lower with outer waters, which is 2.5 powers of ten in a constant, and 13 as much higher. The largest fall was 25 kJ/mol. Of 925 searches of outer waters on ions that had several, 1 ended over 25 kJ/mol above their middle one, or the lower of two. Such a stray is left out, but wouldn't be noticed in a complex with a ligand, which nearly always has only one. In 189 reactions with no outer waters, ωB97M-V/def2-QZVPPD was 2.9 kJ/mol from the main method on average (4.2% of their free energies' mean size). In 189 reactions with no outer waters, ωB97M-V by Psi4 was 0.9 kJ/mol from the main method on average (1.3% of their free energies' mean size).", "runs": "The runs below include those on rival forms, whose warnings needn't apply to the forms that are used."}, "doubts": ["Some of these results are doubtful; see the notes after them."], "results": [{"model": "with 12 outer waters", "equation": "[VO₂Cl(OH)]⁻ + Cl⁻ + H⁺ ⇌ [VO₂Cl₂]⁻ + H₂O", "known_error": "We found too few measured constants of this sort to check it. As a rough guide, this is the check of our binding constants. Against 553 binding constants that were measured, or follow from measured constants, ωB97M-V's values with 12 outer waters were 2.5 powers of ten off on average (50% of their mean size), with a mean error of +1.8.", "scatter": "Independent searches of one solute's outer waters scatter by about 6 kJ/mol, which here is a standard deviation of about 1.5 in the value.", "log₁₀ K of exchange": {"ωB97M-V": -4.4, "PBE0-D3(BJ)": -4.7, "r²SCAN-D4": -6.5}}, {"model": "with no outer waters", "equation": "[VO₂Cl(OH)]⁻ + Cl⁻ + H⁺ ⇌ [VO₂Cl₂]⁻ + H₂O", "known_error": "We found too few measured constants of this sort to check it. As a rough guide, this is the check of our binding constants. Against 553 binding constants that were measured, or follow from measured constants, ωB97M-V's values with no outer waters were 9.3 powers of ten off on average (185% of their mean size), with a mean error of +9.3.", "log₁₀ K of exchange": {"ωB97M-V": 4.5, "PBE0-D3(BJ)": 7.8, "r²SCAN-D4": 6.5, "LC-ωPBE-D3(BJ)": 7.8}, "in_another_continuum": {"ωB97M-V in C-PCM": 1.1}}], "free_energy's_parts_kJ_per_mol": {"ωB97M-V energy in a vacuum": -1462.9, "ωB97M-V SMD solvation": 279.2, "the protons' cited hydration": 1112.5, "B3LYP-D4 nuclear motion, with spin and symmetry": 45.4, "total with no outer waters": -25.7, "ωB97M-V change to the model with outer waters": 50.8, "total with 12 outer waters": 25.1}, "species": [{"species": "[VO₂Cl(OH)]⁻", "spin": "singlet", "coordination_number": 4, "shape": "tetrahedral", "bonds_to_the_centre": [{"donor": "Cl", "B3LYP-D4_lengths_Å": [2.257], "ωB97M-V_bond_orders": [0.66]}, {"donor": "O", "B3LYP-D4_lengths_Å": [1.619, 1.622], "ωB97M-V_bond_orders": [1.75, 1.74]}, {"donor": "OH", "B3LYP-D4_lengths_Å": [1.808], "ωB97M-V_bond_orders": [0.83]}], "ωB97M-V_charges_e": {"V": 1.32, "Cl": -0.53, "O, on average": -0.69, "OH": -0.42}, "most_positive_proton": {"on": "O", "ωB97M-V_charge_e": 0.412, "B3LYP-D4_bond_length_Å": 0.972}, "ωB97M-V_levels_eV": {"highest filled": -10.34, "lowest empty": 0.336}, "ωB97M-V_dipole_D": 4.02, "ωB97M-V_SMD_solvation_energy_kJ_per_mol": -248.3, "CCSD_T1_diagnostic": 0.0322, "B3LYP-D4_zero_point_energy_kJ_per_mol": 53.8, "symmetry_number": 1, "searched": {"relaxations by the learned potential": 528, "constitutions ranked by DFT": 19, "forms that DFT began to relax": 8}, "its_clusters_with_outer_waters": [{"hydrogen_bonds_given_to_the_outer_waters": 1, "hydrogen_bonds_taken_from_them": 6, "ωB97M-V_charge_on_them_e": -0.18, "B3LYP-D4_bonds_to_the_centre_Å": {"Cl": [2.239], "O": [1.613, 1.642], "OH": [1.791]}, "ωB97M-V_chemical_potential_less_that_with_no_outer_waters_kJ_per_mol": 7.9}]}, {"species": "Cl⁻", "spin": "singlet", "ωB97M-V_most_negative_donor's_charge_e": -1.0, "ωB97M-V_levels_eV": {"highest filled": -8.9, "lowest empty": 2.17}, "ωB97M-V_dipole_D": 0.0, "ωB97M-V_SMD_solvation_energy_kJ_per_mol": -269.7, "CCSD_T1_diagnostic": 0.0066, "B3LYP-D4_zero_point_energy_kJ_per_mol": 0.0, "symmetry_number": 1, "its_clusters_with_outer_waters": [{"hydrogen_bonds_given_to_the_outer_waters": 0, "hydrogen_bonds_taken_from_them": 4, "ωB97M-V_charge_on_them_e": -0.25, "ωB97M-V_chemical_potential_less_that_with_no_outer_waters_kJ_per_mol": -32.2}, {"hydrogen_bonds_given_to_the_outer_waters": 0, "hydrogen_bonds_taken_from_them": 4, "ωB97M-V_charge_on_them_e": -0.27, "ωB97M-V_chemical_potential_less_that_with_no_outer_waters_kJ_per_mol": -30.5}, {"hydrogen_bonds_given_to_the_outer_waters": 0, "hydrogen_bonds_taken_from_them": 4, "ωB97M-V_charge_on_them_e": -0.26, "ωB97M-V_chemical_potential_less_that_with_no_outer_waters_kJ_per_mol": -31.9}]}, {"species": "[VO₂Cl₂]⁻", "spin": "singlet", "coordination_number": 4, "shape": "tetrahedral", "bonds_to_the_centre": [{"donor": "Cl", "B3LYP-D4_lengths_Å": [2.233, 2.234], "ωB97M-V_bond_orders": [0.71, 0.71]}, {"donor": "O", "B3LYP-D4_lengths_Å": [1.609, 1.609], "ωB97M-V_bond_orders": [1.83, 1.82]}], "ωB97M-V_charges_e": {"V": 1.22, "Cl, on average": -0.49, "O, on average": -0.62}, "ωB97M-V_levels_eV": {"highest filled": -10.588, "lowest empty": -0.401}, "ωB97M-V_dipole_D": 2.31, "ωB97M-V_SMD_solvation_energy_kJ_per_mol": -208.0, "CCSD_T1_diagnostic": 0.0321, "B3LYP-D4_zero_point_energy_kJ_per_mol": 23.1, "symmetry_number": 2, "searched": {"relaxations by the learned potential": 528, "constitutions ranked by DFT": 26, "forms that DFT began to relax": 11}, "other_forms": [{"form": "[VO₂Cl₂(H₂O)]⁻", "spin": "singlet", "shape": "trigonal bipyramidal", "donors": {"Cl": 2, "O": 2, "H₂O": 1}, "free_energy_above_it_with_no_outer_waters_kJ_per_mol": {"ωB97M-V": 24.5, "PBE0-D3(BJ)": 31.0, "r²SCAN-D4": 26.8, "LC-ωPBE-D3(BJ)": 27.8}}, {"form": "[VO₂Cl₂(H₂O)₂]⁻", "spin": "singlet", "shape": "octahedral", "donors": {"Cl": 2, "H₂O": 2, "O": 2}, "free_energy_above_it_with_no_outer_waters_kJ_per_mol": {"ωB97M-V": 33.2, "PBE0-D3(BJ)": 44.6, "r²SCAN-D4": 34.3, "LC-ωPBE-D3(BJ)": 40.5}}], "B3LYP-D4_harmonic_wavenumbers_cm⁻¹": "117 189 200 229 315 421 424 962 1012", "B3LYP-D4_atoms_Å": "V 0.000 0.000 0.000; Cl -0.051 1.914 1.149; Cl -1.523 -1.416 0.815; O -0.317 0.297 -1.549; O 1.463 -0.659 0.118", "forms_compared_with_outer_waters": {"about": "Each is from its own search, and as DFT left it. Their free energies are by ωB97M-V and the learned potential's vibrations, and are unsure by about 10 kJ/mol. ", "forms": [{"form": "[VO₂Cl₂]⁻", "spin": "singlet", "shape": "tetrahedral", "donors": {"Cl": 2, "O": 2}, "free_energy_kJ_per_mol": 0}, {"form": "[VO₂Cl₂(H₂O)₂]⁻", "spin": "singlet", "shape": "octahedral", "donors": {"Cl": 2, "H₂O": 2, "O": 2}, "free_energy_kJ_per_mol": 10}]}, "its_clusters_with_outer_waters": [{"hydrogen_bonds_given_to_the_outer_waters": 0, "hydrogen_bonds_taken_from_them": 5, "ωB97M-V_charge_on_them_e": -0.19, "B3LYP-D4_bonds_to_the_centre_Å": {"Cl": [2.214, 2.225], "O": [1.604, 1.621]}, "ωB97M-V_chemical_potential_less_that_with_no_outer_waters_kJ_per_mol": 25.1}], "the_first_cluster's_B3LYP-D4_atoms_Å": "V 0.000 0.000 0.000; Cl -1.395 1.492 -0.855; Cl -0.891 -0.958 1.801; O 0.319 -1.137 -1.111; O 1.374 0.717 0.415; O -1.132 -2.543 -3.152; H -0.758 -2.002 -2.430; H -0.888 -3.466 -2.901; O 4.119 0.632 2.950; H 4.247 0.620 1.970; H 4.973 0.363 3.321; O 2.301 -0.972 -3.138; H 1.767 -1.223 -3.931; H 1.652 -0.966 -2.405; O 1.519 -3.696 -0.682; H 2.316 -3.592 -1.265; H 1.079 -2.825 -0.744; O 4.149 0.444 0.191; H 4.413 -0.507 0.134; H 3.168 0.447 0.201; O 4.220 0.999 -2.609; H 3.540 0.348 -2.886; H 4.275 0.873 -1.638; O 2.229 -1.353 3.278; H 1.394 -0.998 2.935; H 2.885 -0.620 3.176; O 3.095 -3.395 1.633; H 2.733 -2.675 2.205; H 2.440 -3.523 0.911; O 0.590 -1.779 -5.144; H -0.074 -2.109 -4.485; H 0.909 -2.572 -5.599; O 4.926 -2.189 0.073; H 4.329 -2.662 0.718; H 5.833 -2.370 0.361; O 3.718 -3.172 -2.236; H 4.267 -2.822 -1.499; H 3.295 -2.374 -2.635; O -0.219 -5.037 -2.343; H -0.846 -5.557 -1.818; H 0.412 -4.651 -1.685"}], "notes_on_the_results": {"doubts": ["[VO₂Cl(OH)]⁻: CCSD's T1 diagnostic is large, at 0.032, so CCSD(T) is less sure than usual.", "[VO₂Cl₂]⁻: CCSD's T1 diagnostic is large, at 0.032, so CCSD(T) is less sure than usual."]}, "run_times": ["a search by a learned potential (OrbMol-v2, with a cheap continuum), with single points by B3LYP-D4 in C-PCM water in PySCF, 3 runs (3 to 12 atoms): 18 to 85 s each on 8 vCPUs (AMD EPYC, Intel Xeon).", "relaxation of the likeliest forms by B3LYP-D4 in C-PCM water, in PySCF, 6 runs (3 to 9 atoms): 17 to 145 s each on 4 vCPUs (AMD EPYC, Intel Xeon).", "a search by a learned potential (OrbMol-v2, with a cheap continuum), with single points and forces by B3LYP-D4 in C-PCM water in PySCF, 2 runs (14 to 15 atoms): 155 to 170 s each on 8 vCPUs (AMD EPYC).", "a search by a learned potential (OrbMol-v2, with a cheap continuum and a closed-shell stand-in for the centre), with single points by B3LYP-D4 in C-PCM water in PySCF, 2 runs (11 to 12 atoms): 66 to 74 s each on 8 vCPUs (AMD EPYC, Intel Xeon).", "a search by a learned potential (OrbMol-v2, with a cheap continuum and a closed-shell stand-in for the centre), with single points and forces by B3LYP-D4 in C-PCM water in PySCF, 2 runs (14 to 15 atoms): 127 to 145 s each on 8 vCPUs (AMD EPYC, Intel Xeon).", "vibrations by B3LYP-D4 in C-PCM water, in PySCF, 4 runs (3 to 8 atoms): 5 to 117 s each on 4 vCPUs (AMD EPYC).", "def2-TZVPD single points in PySCF, in four functionals in SMD water, and in ωB97M-V also in C-PCM and a vacuum, 7 runs (1 to 11 atoms): 9 to 296 s each on 4 vCPUs (AMD EPYC, Intel Xeon).", "a search for forms with more bound waters by a learned potential (OrbMol-v2, with a cheap continuum), with single points by B3LYP-D4 in C-PCM water in PySCF, 2 runs (12 to 14 atoms): 44 to 46 s each on 8 vCPUs (AMD EPYC, Intel Xeon).", "a search of outer waters by a learned potential (OrbMol-v2, with a cheap continuum), 6 runs (37 to 47 atoms): 419 to 930 s each on 32 vCPUs (AMD EPYC).", "relaxation with outer waters by B3LYP-D4 in C-PCM water, in PySCF, 9 runs (37 to 47 atoms): 310 to 1,040 s each on 16 vCPUs (AMD EPYC, Intel Xeon).", "a search of outer waters by a learned potential (OrbMol-v2, with a cheap continuum), with a closed-shell stand-in for the centre, 3 runs (41 to 47 atoms): 670 to 1,051 s each on 32 vCPUs (AMD EPYC).", "vibrations with outer waters by B3LYP-D4 in C-PCM water, in PySCF, 5 runs (37 to 42 atoms): 642 to 1,861 s each on 32 vCPUs (AMD EPYC, Intel Xeon).", "def2-TZVPD single points in PySCF, in three functionals in SMD water, 3 runs (41 to 47 atoms): 774 to 1,062 s each on 16 vCPUs (AMD EPYC).", "single point by B3LYP-D4 in C-PCM water, in PySCF (1 atoms): 11 s on 4 vCPUs (AMD EPYC).", "def2-TZVPD single points in PySCF, in three functionals in SMD water, 3 runs (37 atoms): 535 to 639 s each on 8 vCPUs (AMD EPYC, Intel Xeon).", "relaxation of the likeliest forms by B3LYP-D4 in C-PCM water, in PySCF (11 atoms): 139 s on 8 vCPUs (Intel Xeon).", "vibrations by B3LYP-D4 in C-PCM water, in PySCF (11 atoms): 120 s on 16 vCPUs (Intel Xeon)."]}